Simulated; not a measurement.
{"property": "formation energy and charge levels of a defect in a 2D semiconductor or insulator", "host": "monolayer PtSe₂ (1T)", "formula": "PtSe2", "defect": "Cl on a site of Se beside a vacancy on a site of Se across the layer", "symbol": "Cl_Se–v_Se(across)", "series": ["Atoms on a site of Se, beside a vacancy on a site of Se across the layer, in monolayer PtSe₂, with what is put in changing", "Monolayers with Cl on the site of an anion beside a vacancy on the site of an anion across the layer, with the host changing"], "method": "Plane-wave PAW DFT in our DFT code, on a free-standing monolayer that repeats only in its plane, with no symmetry and no vibrations. r²SCAN+rVV10 made 91 rough relaxations in a cell of 36 sites at one k-point, from different sites, remade bonds, random moves and net spins, and from the lowest neutral shapes among 120 relaxations in a learned potential. The search had no starts from the learned potential PET-MAD. In 3,051 other cases its starts gave a neutral form over 0.1 eV (4% of a typical gap) below the other first starts' in 1.0%, and such a form of another defect in 2.4%. That test covered only neutral states. r²SCAN+rVV10 relaxed the lowest few at each charge in the main cell of 75 sites at Γ, and HSE06, which has no dispersion here, relaxed the lowest few of those, and each charge's shape at the next. r²SCAN+rVV10 also tried HSE06's lowest. rev-vdW-DF2 relaxed only r²SCAN+rVV10's lowest, or failing that HSE06's. Each of these three functionals has its own lattice, which is held. Forces were brought under 0.025 eV/Å. The charges from −2 to +2 were tried. The screened hybrid is a single point on HSE06's structure. It is r²SCAN with a share of exact exchange that follows the sheet's calculated screening, from 6% at short range to 100% at long range. Spin–orbit coupling is only in the values that name it, which are single points with any moment along the normal. Each listed charge's lowest state in the main cell was tested by our DFT code's search for lower electronic states. A charged cell is corrected to a lone defect by our own form of the dielectric-slab correction (after Komsa and others, Phys. Rev. X 4, 031044), with r²SCAN+rVV10's static polarisabilities and the far atoms' potentials.", "lab_check_and_known_error": "This kind missed its lab check for levels, sites and ionisation energies, and passed it for the type of doping. The levels were measured by tunnelling in Mo and W dichalcogenides on substrates, while these sheets are free, and are themselves uncertain by 0.1 to 0.35 eV. With spin–orbit shifts added, HSE06's one-electron levels missed 21 measured depths by 0.30 eV on average (14% of the gap, against a mark of 10%), mostly by being shallower, and ordered 87% of clearly different pairs rightly. Its charge transition levels missed 12 by 0.29 eV (15%), the screened hybrid's by 0.27 (14%), and both ordered only 55% rightly. HSE06 had the measured type of doping in 24 of 26 cases, and the site, shape or spin in 10 of 14, some of them measured on thicker crystals, and two hosts' ionisation energies missed by 3% on average. Before doubtful measurements were set aside those were 25 of 29, 10 of 15 and, for three hosts, 6%. No formation energy was checked against a measurement. In r²SCAN+rVV10, and mostly in Mo and W dichalcogenides, a cell about twice as large moved formation energies and levels by 0.02 eV on average (under 1% of the mean energy or gap), though a shallow carrier's can move by 0.2. In that functional VASP repeated 49 formation energies to 0.02 eV on average (0.7% of their mean size), and 99 levels to under 0.01 eV (0.3% of the gap). In 59 cases from across this kind, a search with three times the starts found an HSE06 state that was over 0.1 eV lower (4% of a typical gap) at 10 of 195 charges, by up to 0.85 eV, though at none in a Mo or W dichalcogenide.", "definitions": "A defect counts as named while its guests stay near their sites and no other atom leaves its own by most of a bond. Other defects of the same atoms, such as swaps, weren't searched in full. Charge transition levels are thermodynamic, between the lowest shapes and spins found at each charge, and include the weakly screened energy of charging a sheet in vacuum. Of the band gaps, only the screened hybrid's and G₀W₀'s have that energy too, so a level just beyond another method's edge (a negative depth) can be inside a free sheet's gap. The screened hybrid's depths can be a few tenths of an eV too large, as its gap is mostly wider than G₀W₀'s and lacks spin–orbit coupling. A substrate or a dielectric would narrow the gap, and make donors and acceptors shallower. A carrier spreads over the cell if its mean weight on the outer half of the atoms is over 60% of that on all. A charge that is only such a carrier isn't counted, and a method that doesn't hold a charge has no value for its levels. A defect that is positive at mid-gap acts as a donor, and one that is negative as an acceptor, while a neutral one may still be a deep trap. There two charges are given where a level lies within 0.1 eV, and a neutral defect's spread carrier counts as given up. The screening length is 2π times the in-plane polarisability. One-electron levels are Kohn–Sham eigenvalues above that method's valence band, aligned by the far atoms with no charge correction. They're among the ten bands on either side of the last filled one, less those that spread over the cell. Without spin or spin–orbit coupling each holds two electrons. HSE06's solid reservoirs have r²SCAN+rVV10's cells, which are scaled to its own minimum unless they hold layers, chains or molecules. In a limit that is rich in one of the host's elements, the monolayer sets the other's, and no further compound is considered. A method in which the monolayer is unstable against its elements has no such limits. Heights count from the bent sheet, and nearest atoms are in Å from the defect's middle, with z along the normal. Moments are Hirshfeld's. A small v is a vacancy.", "notes": ["HSE06 suits metals poorly, so its formation energies that rest on metallic Pt are less sure, though the levels don't rest on that. In HSE06, r²SCAN+rVV10 and rev-vdW-DF2 that metal has a cohesion of about 4.9, 6.1 and 5.9 eV an atom.", "Cl_Se–v_Se(across)(+2) fits the model of its charge poorly, so its correction is less sure.", "Cl_Se–v_Se(across)(+1) has opposed moments in HSE06, which favours them, so it may be a broken-symmetry stand-in for the true spin state. Its largest moment is 0.1 μB there, and 0.0 in r²SCAN+rVV10.", "Cl_Se–v_Se(across)(-1) has another spin within 0.05 eV in HSE06, so its spin is undecided.", "In HSE06 the level to the charge -2 lies well inside the conduction band, and isn't listed."], "host_values": {"lattice_constants_Å": {"HSE06": [3.692], "r²SCAN+rVV10": [3.684], "rev-vdW-DF2": [3.719]}, "bonds_in_HSE06_Å": {"Pt–Se": [2.5]}, "band_gap_eV": {"HSE06": 1.98, "screened hybrid": 2.47, "r²SCAN+rVV10": 1.57, "rev-vdW-DF2": 1.3, "r²SCAN+rVV10 with spin–orbit coupling": 1.4, "G₀W₀ from r²SCAN, on HSE06's structure": 2.35}, "valence_band_from_the_vacuum_eV": {"HSE06": -6.13, "screened hybrid": -6.44, "r²SCAN+rVV10": -5.95, "rev-vdW-DF2": -5.86, "r²SCAN+rVV10 with spin–orbit coupling": -5.75}, "static_screening_length_in_r²SCAN+rVV10_Å": 45.9, "formation_energy_eV_per_formula_unit": {"HSE06": -1.55, "r²SCAN+rVV10": -1.06, "rev-vdW-DF2": -0.88}}, "formation_energy_when_neutral_eV": {"caution": "Some of these results are doubtful; see the notes after them.", "from Cl₂ gas and solid Se (P3_121)": {"HSE06": 2.44, "r²SCAN+rVV10": 2.24, "rev-vdW-DF2": 2.07}, "on the two limits": "They are lower bounds, since a guest's own compounds with the host's elements may form first, which can raise them by several eV.", "Pt-rich, with Cl from Cl₂ gas": {"HSE06": 0.89, "r²SCAN+rVV10": 1.17, "rev-vdW-DF2": 1.19}, "Se-rich, with Cl from Cl₂ gas": {"HSE06": 2.44, "r²SCAN+rVV10": 2.24, "rev-vdW-DF2": 2.07}, "notes_on_the_results": {"caution": ["The defect overlaps its images, so this value depends on the cell's size. In r²SCAN+rVV10 it moves by +0.17 eV from Γ to the zone's boundary."]}}, "energy_to_part_it_into_its_two_neutral_defects_eV": {"HSE06": 0.25, "r²SCAN+rVV10": 0.13, "rev-vdW-DF2": 0.08}, "charge_with_the_Fermi_level_at_mid_gap": {"HSE06": "0", "screened hybrid": "0", "r²SCAN+rVV10": "0", "rev-vdW-DF2": "0"}, "charges_stable_within_the_gap": {"HSE06": [1, 0, -1], "screened hybrid": [1, 0, -1]}, "charge_transition_levels": [{"transition": "(+2/+1)", "from_the_vacuum_eV": {"HSE06": -6.52, "screened hybrid": -6.57, "r²SCAN+rVV10": -6.59, "rev-vdW-DF2": -6.59, "r²SCAN+rVV10 with spin–orbit coupling": -6.57}, "above_the_valence_band_eV": {"HSE06": -0.38, "screened hybrid": -0.12, "r²SCAN+rVV10": -0.64, "rev-vdW-DF2": -0.72, "r²SCAN+rVV10 with spin–orbit coupling": -0.82}, "below_the_conduction_band_eV": {"HSE06": 2.36, "screened hybrid": 2.6, "r²SCAN+rVV10": 2.21, "rev-vdW-DF2": 2.03, "r²SCAN+rVV10 with spin–orbit coupling": 2.21}}, {"transition": "(+1/0)", "from_the_vacuum_eV": {"HSE06": -5.51, "screened hybrid": -5.49, "r²SCAN+rVV10": -5.39, "rev-vdW-DF2": -5.34, "r²SCAN+rVV10 with spin–orbit coupling": -5.38}, "above_the_valence_band_eV": {"HSE06": 0.62, "screened hybrid": 0.95, "r²SCAN+rVV10": 0.56, "rev-vdW-DF2": 0.52, "r²SCAN+rVV10 with spin–orbit coupling": 0.37}, "below_the_conduction_band_eV": {"HSE06": 1.36, "screened hybrid": 1.53, "r²SCAN+rVV10": 1.01, "rev-vdW-DF2": 0.78, "r²SCAN+rVV10 with spin–orbit coupling": 1.02}}, {"transition": "(0/-1)", "from_the_vacuum_eV": {"HSE06": -4.55, "screened hybrid": -4.57, "r²SCAN+rVV10": -4.52, "rev-vdW-DF2": -4.55, "r²SCAN+rVV10 with spin–orbit coupling": -4.52}, "above_the_valence_band_eV": {"HSE06": 1.58, "screened hybrid": 1.88, "r²SCAN+rVV10": 1.43, "rev-vdW-DF2": 1.31, "r²SCAN+rVV10 with spin–orbit coupling": 1.24}, "below_the_conduction_band_eV": {"HSE06": 0.4, "screened hybrid": 0.6, "r²SCAN+rVV10": 0.15, "rev-vdW-DF2": -0.01, "r²SCAN+rVV10 with spin–orbit coupling": 0.16}}], "agreement_of_the_methods": "HSE06, r²SCAN+rVV10 and rev-vdW-DF2 agree on the sign of the formation energy from the elements, and span 0.37 eV, or 15% of the largest. HSE06, screened hybrid, r²SCAN+rVV10 and rev-vdW-DF2 agree on its charge at mid-gap. From the vacuum, the 4 functionals' (+2/+1) levels span 0.07 eV, or 4% of HSE06's gap. From the vacuum, the 4 functionals' (+1/0) levels span 0.17 eV, or 9% of HSE06's gap. From the vacuum, the 4 functionals' (0/-1) levels span 0.05 eV, or 3% of HSE06's gap.", "states": [{"charge": 2, "method": "HSE06", "net_spin_μB": 1, "structure": "One Cl lies 0.09 Å sideways from a site of Se, with 3 Pt at 2.46 (×2) and 2.58 Å. A site of Se is empty, and around it Pt–Pt is 3.66 (×2) and 3.70 Å, against 3.69 Å in the perfect sheet. The two sites are 3.36 Å apart.", "largest_moments_μB": ["Se 0.12", "Se 0.12", "Se 0.12", "Pt 0.10", "Pt 0.10", "Pt 0.09"], "Bader_charges_e": ["Cl -0.38"], "one_electron_levels_in_the_gap_eV": {"HSE06": ["0.22: up, filled, 66% on Se, 33% on Pt", "1.12: up, empty, 56% on Se, 42% on Pt", "1.34: up, empty, 56% on Se, 43% on Pt", "1.75: up, empty, 53% on Se, 40% on Pt, 7% on Cl", "0.73: down, empty, 61% on Se, 38% on Pt", "1.48: down, empty, 57% on Se, 41% on Pt", "1.65: down, empty, 56% on Se, 42% on Pt", "1.77: down, empty, 54% on Se, 40% on Pt, 6% on Cl"], "r²SCAN+rVV10 with spin–orbit coupling": ["0.17: empty", "0.58: empty", "0.81 (×2): empty", "1.00: empty", "1.12 (×2): empty"]}, "charge_correction_eV": 2.85, "nearest_atoms": ["Cl -0.89 0.51 1.39", "Pt -0.95 -1.59 0.10", "Pt 0.91 1.61 0.10", "Pt -2.79 1.61 0.04", "Pt 2.71 -1.56 0.09", "Se -0.92 2.64 -1.27", "Se -2.75 -0.53 -1.27", "Se 0.89 -2.64 1.37", "Se 2.73 0.55 1.37", "Se 2.65 2.61 -1.22", "Se -0.94 -3.60 -1.22", "Se 2.70 -3.65 -1.26", "Se 4.51 -0.52 -1.26", "Se -2.80 3.74 1.33", "Se -4.64 0.55 1.33", "Se 0.89 3.76 1.33", "Se -2.81 -2.65 1.33"]}, {"charge": 1, "method": "HSE06", "net_spin_μB": 0, "structure": "One Cl lies 0.09 Å sideways from a site of Se, with 3 Pt at 2.45 (×2) and 2.58 Å. A site of Se is empty, and around it Pt–Pt is 3.61 (×2) and 3.65 Å, against 3.69 Å in the perfect sheet. The two sites are 3.37 Å apart.", "largest_moments_μB": ["Se -0.12", "Se 0.12", "Pt 0.11", "Pt -0.11"], "Bader_charges_e": ["Cl -0.38"], "one_electron_levels_in_the_gap_eV": {"HSE06": ["0.43: up, filled, 63% on Se, 36% on Pt", "1.37: up, empty, 55% on Se, 43% on Pt", "1.66: up, empty, 56% on Se, 43% on Pt", "1.78: up, empty, 53% on Se, 40% on Pt, 7% on Cl", "0.43: down, filled, 63% on Se, 36% on Pt", "1.37: down, empty, 55% on Se, 43% on Pt", "1.66: down, empty, 56% on Se, 43% on Pt", "1.78: down, empty, 53% on Se, 40% on Pt, 7% on Cl"], "r²SCAN+rVV10 with spin–orbit coupling": ["0.16 (×2): filled", "0.83 (×2): empty", "1.05 (×2): empty", "1.13 (×2): empty"]}, "charge_correction_eV": 0.71, "nearest_atoms": ["Cl -0.89 0.51 1.41", "Pt 0.91 1.58 0.13", "Pt -0.92 -1.58 0.12", "Pt -2.79 1.61 0.05", "Pt 2.69 -1.55 0.11", "Se -0.91 2.63 -1.25", "Se -2.73 -0.52 -1.26", "Se 0.90 -2.64 1.40", "Se 2.73 0.54 1.40", "Se 2.65 2.60 -1.20", "Se -0.93 -3.59 -1.20", "Se 2.69 -3.64 -1.26", "Se 4.50 -0.51 -1.25", "Se -2.79 3.74 1.34", "Se -4.64 0.55 1.34", "Se 0.89 3.78 1.36", "Se -2.83 -2.66 1.36"], "next_states_found": [{"higher_by_eV": {"HSE06": 0.2}, "net_spin_μB": 2, "structure": "One Cl lies 0.10 Å sideways from a site of Se, with 3 Pt at 2.46 (×2) and 2.54 Å. A site of Se is empty, and around it Pt–Pt is 3.68 (×2) and 3.72 Å, against 3.69 Å in the perfect sheet. The two sites are 3.36 Å apart."}]}, {"charge": 0, "method": "HSE06", "net_spin_μB": 1, "structure": "One Cl lies 0.09 Å sideways from a site of Se, with 3 Pt at 2.46 (×2) and 2.54 Å. A site of Se is empty, and around it Pt–Pt is 3.66 (×2) and 3.71 Å, against 3.69 Å in the perfect sheet. The two sites are 3.36 Å apart.", "largest_moments_μB": ["Se 0.36", "Se 0.36", "Pt 0.32", "Pt 0.32", "Pt -0.28", "Se -0.28"], "Bader_charges_e": ["Cl -0.39"], "one_electron_levels_in_the_gap_eV": {"HSE06": ["0.21: up, filled, 70% on Se, 30% on Pt", "0.55: up, filled, 61% on Se, 37% on Pt", "1.77: up, empty, 52% on Se, 44% on Pt", "1.87: up, empty, 55% on Se, 42% on Pt", "0.51: down, filled, 62% on Se, 37% on Pt", "1.67: down, empty, 57% on Se, 43% on Pt", "1.85 (×2): down, empty, 54% on Se, 42% on Pt"], "r²SCAN+rVV10 with spin–orbit coupling": ["0.16: filled", "0.36: filled", "0.58: filled", "1.10: empty", "1.13: empty", "1.18: empty", "1.22 (×2): empty"]}, "nearest_atoms": ["Cl -0.89 0.51 1.35", "Pt -2.78 1.61 0.05", "Pt -0.94 -1.60 0.08", "Pt 0.92 1.61 0.08", "Pt 2.72 -1.57 0.07", "Se -0.92 2.66 -1.25", "Se -2.77 -0.54 -1.25", "Se 0.89 -2.63 1.33", "Se 2.72 0.54 1.33", "Se 2.67 2.64 -1.21", "Se -0.95 -3.63 -1.21", "Se 2.71 -3.67 -1.27", "Se 4.53 -0.51 -1.27", "Se -4.64 0.54 1.34", "Se -2.79 3.75 1.34", "Se 0.89 3.90 1.43", "Se -2.93 -2.72 1.43"], "next_states_found": [{"higher_by_eV": {"HSE06": 0.21}, "net_spin_μB": 1, "structure": "One Cl lies 0.26 Å outwards and 0.43 Å sideways from a site of Se, with 2 Pt at 2.40 Å. From it, that site's other neighbours are 1 Pt at 3.09 Å. A site of Se is empty, and around it Pt–Pt is 3.56 (×2) and 3.59 Å, against 3.69 Å in the perfect sheet. The two sites are 3.37 Å apart."}, {"higher_by_eV": {"HSE06": 0.21}, "net_spin_μB": 3, "structure": "One Cl lies 0.07 Å sideways from a site of Se, with 3 Pt at 2.46 (×2) and 2.53 Å. A site of Se is empty, and around it Pt–Pt is 3.71 (×2) and 3.74 Å, against 3.69 Å in the perfect sheet. The two sites are 3.36 Å apart."}]}, {"charge": -1, "method": "HSE06", "net_spin_μB": 2, "structure": "One Cl lies 0.21 Å outwards and 0.45 Å sideways from a site of Se, with 2 Pt at 2.41 Å. From it, that site's other neighbours are 1 Pt at 3.06 Å. A site of Se is empty, and around it Pt–Pt is 3.62 (×2) and 3.66 Å, against 3.69 Å in the perfect sheet. The two sites are 3.36 Å apart.", "largest_moments_μB": ["Pt 0.42", "Se 0.35", "Se 0.35", "Se 0.35", "Pt 0.34", "Pt 0.34", "Pt -0.27"], "Bader_charges_e": ["Cl -0.43"], "one_electron_levels_in_the_gap_eV": {"HSE06": ["0.24: up, filled, 69% on Se, 30% on Pt", "0.64 (×2): up, filled, 60% on Se, 37% on Pt", "1.82: up, empty, 55% on Se, 45% on Pt", "0.51: down, filled, 62% on Se, 38% on Pt", "1.72: down, empty, 56% on Se, 43% on Pt"], "r²SCAN+rVV10 with spin–orbit coupling": ["0.19: filled", "0.36: filled", "0.64 (×2): filled", "1.14: empty", "1.20: empty", "1.28: empty", "1.32: empty"]}, "charge_correction_eV": 0.75, "nearest_atoms": ["Cl -0.73 0.42 1.61", "Pt -1.03 -1.52 0.22", "Pt 0.80 1.65 0.22", "Pt -2.99 1.72 0.00", "Pt 2.59 -1.49 0.14", "Se -2.83 -0.45 -1.14", "Se -1.02 2.68 -1.14", "Se 0.80 -2.59 1.42", "Se 2.64 0.60 1.42", "Se -1.10 -3.52 -1.14", "Se 2.50 2.71 -1.14", "Se 2.55 -3.57 -1.23", "Se 4.37 -0.42 -1.23", "Se -2.99 3.83 1.29", "Se -4.82 0.68 1.29", "Se -3.09 -2.61 1.47", "Se 0.72 3.98 1.47"], "next_states_found": [{"higher_by_eV": {"HSE06": 0.0}, "net_spin_μB": 0, "structure": "One Cl lies 0.20 Å outwards and 0.45 Å sideways from a site of Se, with 2 Pt at 2.41 Å. From it, that site's other neighbours are 1 Pt at 3.06 Å. A site of Se is empty, and around it Pt–Pt is 3.62 (×2) and 3.66 Å, against 3.69 Å in the perfect sheet. The two sites are 3.36 Å apart. Its moments are opposed (a broken-symmetry state), so this isn't a true gap between multiplets."}, {"higher_by_eV": {"HSE06": 0.12}, "net_spin_μB": 2, "structure": "One Cl lies 0.07 Å sideways from a site of Se, with 3 Pt at 2.45 (×2) and 2.53 Å. A site of Se is empty, and around it Pt–Pt is 3.65 (×2) and 3.67 Å, against 3.69 Å in the perfect sheet. The two sites are 3.36 Å apart."}]}], "lowest_neutral_shapes_of_the_search": [{"method": "r²SCAN+rVV10, roughly, in the small cell", "above_the_lowest_eV": 0.0, "net_spin_μB": 1, "structure": "One Cl lies 0.08 Å sideways from a site of Se, with 3 Pt at 2.47 (×2) and 2.57 Å. A site of Se is empty, and around it Pt–Pt is 3.64 (×2) and 3.67 Å, against 3.68 Å in the perfect sheet. The two sites are 3.40 Å apart."}, {"method": "r²SCAN+rVV10, roughly, in the small cell", "above_the_lowest_eV": 0.12, "net_spin_μB": 1, "structure": "One Cl lies 0.20 Å outwards and 0.38 Å sideways from a site of Se, with 2 Pt at 2.42 Å. From it, that site's other neighbours are 1 Pt at 3.04 Å. A site of Se is empty, and around it Pt–Pt is 3.55 (×2) and 3.60 Å, against 3.68 Å in the perfect sheet. The two sites are 3.41 Å apart."}, {"method": "r²SCAN+rVV10, roughly, in the small cell", "above_the_lowest_eV": 1.61, "net_spin_μB": 1, "structure": "One Pt lies 1.14 Å along the normal and 0.62 Å sideways from a site of Pt, with 3 Se at 2.36 Å. From it, that site's other neighbours are 1 Se at 3.53 Å. One Cl lies 0.10 Å sideways from a site of Se, with 2 Pt at 2.43 and 2.48 Å. A site of Se is empty, and around it Pt–Pt is 3.70 Å, against 3.68 Å in the perfect sheet. The sheet bends by 0.2 Å across the cell."}, {"method": "r²SCAN+rVV10, roughly, in the small cell", "above_the_lowest_eV": 1.61, "net_spin_μB": 1, "structure": "One Cl lies 0.86 Å outwards and 0.68 Å sideways from a site of Se, with 2 Pt at 2.40 and 2.45 Å. From it, that site's other neighbours are 1 Pt at 3.55 Å. Around a taken site of Se, Pt–Pt has closed from 3.68 to 3.21 Å. A site of Se is empty, and around it Pt–Pt is 3.21, 3.52 and 3.98 Å, against 3.68 Å in the perfect sheet. The two sites are 3.40 Å apart. Of the host's atoms, these have drawn together: Pt–Pt from 3.68 to 2.86 Å. Of the host's atoms, these have drawn apart: Pt–Se from 2.51 to 3.90 Å. The sheet bends by 0.2 Å across the cell."}], "run_times": ["r²SCAN+rVV10 single point in our DFT code (36 atoms): 16 s on 4 vCPUs (AMD EPYC).", "r²SCAN+rVV10 rough relaxations of the search, up to eight in turn, in our DFT code, 21 runs (35 atoms): 38 to 1,509 s each on 4 vCPUs (AMD EPYC 9755).", "relaxations with a learned potential, and not DFT (35 atoms): 2 s on one shared H100.", "r²SCAN+rVV10 single point in our DFT code, 7 runs (74 to 75 atoms): 33 to 182 s each on 16 vCPUs (AMD EPYC, AMD EPYC 9755, Intel Xeon 6975P-C).", "r²SCAN+rVV10 relaxation in our DFT code, 13 runs (74 atoms): 75 to 359 s each on 16 vCPUs (AMD EPYC 9755, Intel Xeon 6975P-C).", "HSE06 single point in our DFT code (75 atoms): 15 s on one H200.", "HSE06 relaxation in our DFT code, 18 runs (74 atoms): 13 to 28 s each on one H100.", "HSE06 search for a lower electronic state in our DFT code, 6 runs (74 atoms): 27 to 75 s each on one H100.", "r²SCAN+rVV10 search for a lower electronic state in our DFT code, 8 runs (74 atoms): 354 to 1,236 s each on 16 vCPUs (AMD EPYC 9755, Intel Xeon Platinum 8488C).", "screened hybrid single point in our DFT code (75 atoms): 23 s on one H200.", "screened hybrid single point with a search for a lower electronic state in our DFT code, 5 runs (74 atoms): 84 to 186 s each on one H100.", "rev-vdW-DF2 single point in our DFT code (75 atoms): 21 s on 16 vCPUs (AMD EPYC).", "rev-vdW-DF2 relaxation with a search for a lower electronic state in our DFT code, 5 runs (74 atoms): 72 to 301 s each on 16 vCPUs (AMD EPYC 9755, Intel Xeon Platinum 8259CL).", "r²SCAN+rVV10 spin–orbit single point in our DFT code (75 atoms): 12 s on one H100.", "r²SCAN+rVV10 spin–orbit single point with a search for a lower electronic state in our DFT code, 5 runs (74 atoms): 25 to 43 s each on one H100."]}